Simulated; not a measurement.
{"formula": "CrMnAu2", "space_group": "I-4m2", "property": "magnetocrystalline anisotropy and orbital moments", "method": {"name": "r²SCAN with spin–orbit coupling, in the projected form, by second variation, summed by tetrahedra", "program": "dft", "known_error": "On 20 ferromagnetic metals in our tests, given their measured structures and orders, it had the measured easy direction for 16 and the anisotropy constant within a factor of two for 10, but another order can reverse its sign. r²SCAN has no unique form for spins that can tilt. On 60 random magnets with small cells, in the DFT code but with smearing, older PAW data and coarser k-meshes, the spin–orbit part in its multicollinear form, which we trust less, differed from the projected form's by a median of 21%, and had the other sign for 6. In the projected form, second variation came within 10% of self-consistent runs for 56 of the 58 of those that had both."}, "notes": ["In the calculated order, spins are opposed in all of the Cr–Mn pairs at 2.86 Å and in none of the Cr–Cr pairs at 3.95 Å. The real crystal's pattern can be another.", "With so heavy an element, second variation can be a third off a self-consistent result.", "The anisotropy is for 0 K, and includes the dipolar energy. We haven't tested the orbital moments against measurements.", "An element's sites are numbered as they come in the structure.", "The remaining notes are on the crystal's structure and ground state.", "r²SCAN puts the magnetic metals Cr, Fe and Co too low in energy beside many of their compounds, so one that has been made can seem unstable, most of all where that element is among its competing phases.", "r²SCAN can give a metal moments that are too large, or that the real one lacks, and can choose the wrong order."], "values": {"anisotropy_constant_MJ_per_m3": -1.46, "anisotropy_energy_meV_per_magnetic_atom": -0.3, "easy_plane_at_right_angles_to": "c", "direction_is_clear_of_the_k_point_error": true, "orbital_moments_μB": {"spins along c": {"Cr": -0.03, "Mn": 0.001, "Au1": -0.006}, "spins along a": {"Cr": -0.017, "Mn": 0.005, "Au1": -0.006}}}, "structure": {"cell": {"a": 3.95, "c": 8.28}, "sites": [["Cr", "2a", 0, 0, 0], ["Mn", "2c", 0, 0.5, 0.25], ["Au", "2b", 0, 0, 0.5], ["Au", "2d", 0, 0.5, 0.75]], "relaxed_in": "r²SCAN", "starting_structure": "a calculated one from the Alexandria database"}, "ground_state": {"method": "r²SCAN", "program": "dft", "energy_above_hull_meV_per_atom": 9, "magnetic_order": "ferrimagnetic"}, "notes_on_the_results": {"notes": ["Spin–orbit coupling is added to the collinear state by second variation. In r²SCAN the spin moments within atomic spheres are Cr −3.70, Mn 4.10 μB. The magnetic atoms are taken to be those of Cr and Mn.", "The spins lie in the plane at right angles to c. Along c they cost 0.295 meV per magnetic atom more, so K = −1.46 MJ/m³, to within about 0.11 from the k-points and how they are summed.", "In meV per magnetic atom, the energy along a less that along c is made of −0.211 from spin–orbit coupling in second variation with smearing, −0.015 from removing the smearing and −0.070 from the dipolar fields between the atoms (without a sample's shape). Half the change in each element's spin–orbit energy is Cr +0.011, Mn +0.007, Au −0.241. That splits what two elements cause together equally between them, and would add up to the first part if second order were exact.", "Orbital moments are means over a site's atoms, projected on orthogonalised (Löwdin) atomic orbitals, in second variation, and positive where parallel to the atom's spin.", "The dipolar part is summed over the spin density of the run without spin–orbit coupling. It leaves out each atom's field on itself, taking an atom to be all the points that lie nearest to it.", "In its projected form, r²SCAN sees the spin density only along the direction that is being tested, so a tilt of the spins away from that direction has no exchange field.", "The finest k-mesh has 16,200 points. The directions' energies are summed on it by tetrahedra, which have no smearing but converge more slowly with the k-mesh. The density, the spin and orbital moments and the elements' shares have a Gaussian smearing of 0.1 eV. The PAW data and the cutoff, of 528 eV, are the defaults of the DFT code."]}, "run_times": {"this_property": ["r²SCAN single point (4 atoms, 600 k-points, spin-polarised): 12 s on 4 vCPUs (Intel Xeon).", "NumPy and SciPy, dipolar sum over the spin density: 1 s on 4 vCPUs (Intel Xeon).", "r²SCAN single point with force-theorem magnetic anisotropy, continued from the converged state, 2 runs (4 atoms, 600 k-points, spin-polarised): 94 s (4,800-point k-mesh for the non-self-consistent bands) and 3.2 min (16,200-point k-mesh for the non-self-consistent bands) on 4 vCPUs (Intel Xeon).", "Together these used 20 vCPU-minutes."]}}